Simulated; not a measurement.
{"formula": "KV5Te8", "space_group": "C2/m", "property": "band gap", "method": {"name": "HSE06, without phonons or spin–orbit coupling", "program": "dft", "known_error": "In our tests HSE06 left no gap in two magnets that are measured to have one of about 1 eV or more."}, "notes": ["The calculation keeps the crystal's symmetry, so it could miss a gap that needs orbitals or charges to order, or atoms to pair.", "The remaining notes are on the crystal's structure and ground state.", "r²SCAN+rVV10 can give a metal moments that are too large, or that the real one lacks, and can choose the wrong order.", "r²SCAN's large moments on V made several metals' volumes over 5% too large in our tests."], "caution": "Some of these results are doubtful; see the notes after them.", "structure": {"cell": {"a": 19.941, "b": 3.936, "c": 9.685, "beta": 103.83}, "sites": [["K", "2a", 0, 0, 0], ["V", "2d", 0, 0.5, 0.5], ["V", "4i", 0.1516, 0, 0.4968], ["V", "4i", 0.2052, 0, 0.8322], ["Te", "4i", 0.0693, 0, 0.6769], ["Te", "4i", 0.2595, 0, 0.3479], ["Te", "4i", 0.3352, 0, 0.0057], ["Te", "4i", 0.4123, 0, 0.6798]], "relaxed_in": "r²SCAN+rVV10", "starting_structure": "a calculated one, made by putting other elements into a structure from the Materials Project or the Crystallography Open Database and relaxing it with the learned potential PET-OMat"}, "values": {"band_gap_eV": 0.0}, "ground_state": {"method": "r²SCAN+rVV10", "program": "dft", "energy_above_hull_meV_per_atom": 9, "band_gap_eV": 0.0, "band_gap_with_spin_orbit_eV": 0.0, "magnetic_order": "ferromagnetic"}, "notes_on_the_results": {"notes": ["Neither spin has a gap at the Fermi level in HSE06.", "HSE06's state is the lower of two that were found with the d or f orbitals filled differently, by 2 meV per atom."]}, "run_times": {"this_property": ["HSE06 single point with band energies, 2 runs (14 atoms, 60 k-points, bands at 11 k-points, spin-polarised): 1.9 to 3.8 min each on 32 vCPUs.", "PBEsol+U single point, 6 runs (14 atoms, 10 k-points, spin-polarised): 12 to 20 s each on 4 vCPUs (Intel Xeon), summing to 1.7 min.", "PBEsol+U search for the lowest filling of the orbitals (14 atoms, 10 k-points, spin-polarised, light settings): 17 min on 4 vCPUs (Intel Xeon).", "Together these used 4.3 vCPU-hours."]}}